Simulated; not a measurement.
{"formula": "Pt4Cu3Al", "space_group": "I4/mmm", "property": "plasma frequency and Fermi velocity", "method": {"name": "r²SCAN", "program": "The DFT code and BoltzTraP2 26.3.1", "known_error": "In our tests on 28 metals, its plasma frequencies missed the measured ones by 13% in the median and were mostly too high, most of all in the magnets Fe and FeSn, at 1.7 and 2.6 times the measured."}, "notes": ["BoltzTraP2 interpolated the bands from 1183 irreducible k-points. The sums over the Fermi surface are at 300 K, without spin–orbit coupling. The plasma frequency is Drude's, unscreened. All electrons are taken to have one mean free path λ, which isn't calculated. Correlations that make electrons heavier are left out."], "structure": {"cell": {"a": 3.98, "c": 13.728}, "sites": [["Pt", "8g", 0, 0.5, 0.1233], ["Cu", "2a", 0, 0, 0], ["Cu", "4e", 0, 0, 0.249], ["Al", "2b", 0, 0, 0.5]], "relaxed_in": "r²SCAN", "starting_structure": "a calculated one from the Alexandria database"}, "values": {"plasma_frequency_eV": 5.28, "rms_fermi_velocity_1e5_m_per_s": 6.23, "resistivity_times_mean_free_path_1e-16_ohm_m2": 12.0, "lowest_plasma_frequency_eV": 5.21, "highest_plasma_frequency_eV": 5.42, "resistivity_times_mean_free_path_along_best_axis_1e-16_ohm_m2": 11.9, "resistivity_times_mean_free_path_along_worst_axis_1e-16_ohm_m2": 12.1}, "ground_state": {"method": "r²SCAN", "program": "dft", "energy_above_hull_meV_per_atom": 0, "magnetic_order": "none"}, "notes_on_the_results": {"notes": ["The plasma frequency is 5.21 eV in the ab plane and 5.42 along c, with a root mean square of 5.28. On their own k-mesh, these sums have 0.37 states per eV and atom at the Fermi level.", "The resistivity times λ is 12.1 × 10⁻¹⁶ Ω m² in the ab plane and 11.9 along c, with a harmonic mean of 12.0."]}, "run_times": {"this_property": ["r²SCAN single point with band energies, 2 runs (8 atoms, 400 k-points): 14 s (bands at 87 k-points) and 19 s (bands at 180 k-points) on 4 vCPUs (AMD EPYC).", "r²SCAN single point with band energies, 5 runs (8 atoms, 400 k-points): from 10 s (bands at 320 k-points) to 21 s (bands at 1,183 k-points) on 16 vCPUs (AMD EPYC), summing to 72 s.", "BoltzTraP2, band interpolation and Boltzmann transport, 4 runs (8 atoms, 5 bands): from 12 s (87 irreducible k-points) to 19 s (1,183 irreducible k-points) on 4 vCPUs (Intel Xeon), summing to 57 s.", "Together these used 25 vCPU-minutes."]}}